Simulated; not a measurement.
{"formula": "Cr2GaC", "space_group": "P6_3/mmc", "property": "relaxed structure and ground state", "method": {"name": "B3LYP", "program": "dft", "in_general": "The crystal is relaxed with density functional theory in a plane-wave PAW code, using B3LYP, a hybrid functional that was fitted to molecules, with a fifth of exact exchange, with spin. DFT starts from a learned potential's guess (PET-MAD or PET-OMat) where that lies near the starting structure, and from the starting structure too where the guess goes far. A few collinear magnetic orders are tried wherever a moment survives, and the relaxation keeps the starting symmetry unless such an order lowers it. All this is at 0 K, for perfectly ordered crystals, without zero-point energy, spin–orbit coupling, a Hubbard U or long-range dispersion forces. Here r²SCAN relaxes each crystal first and searches its magnetic orders. B3LYP then relaxes it again on a coarser k-mesh, and its energy is corrected to the usual mesh by the change that r²SCAN shows between the two. In HSE06, where we tested it, that leaves an error of about 2 meV per atom in an insulator, and up to 20 in a metal. Where both functionals give a crystal no moments and a gap of over 0.15 eV, and r²SCAN shows that the coarser mesh displaces its structure, that is corrected in the same way.", "caveats": ["In a magnetic alloy or element, B3LYP has several states of the d orbitals, and one of lower symmetry may lie below this one. In our tests in HSE06 one did in four of eight such metals, by 0.04 to 0.21 eV per atom."]}, "notes": ["In a magnetic alloy or element, B3LYP has several states of the d orbitals, and one of lower symmetry may lie below this one. In our tests in HSE06 one did in four of eight such metals, by 0.04 to 0.21 eV per atom.", "B3LYP began from r²SCAN's result, and ran on a coarser k-mesh. Its energy is corrected to the usual mesh by the change that r²SCAN shows between the two, which in a metal leaves it uncertain by 5 to 20 meV per atom."], "values": {"volume_Å3_per_atom": 12.52, "density_g_per_cm3": 6.16, "formation_energy_eV_per_atom": 0.044, "band_gap_eV": 0.0, "magnetic_order": "antiferromagnetic", "net_spin_moment_μB_per_formula_unit": 0.0, "largest_atomic_spin_moment_μB": 2.19}, "structure": {"cell": {"a": 3.013, "c": 12.734}, "sites": [["Cr", "4f", "1/3", "2/3", 0.5834], ["Ga", "2c", "1/3", "2/3", 0.25], ["C", "2a", 0, 0, 0]], "relaxed_in": "B3LYP", "starting_structure": "a calculated one from the Materials Project", "before_relaxation": {"space_group": "P6_3/mmc", "cell": {"a": 2.843, "c": 12.421}, "sites": [["Cr", "4f", "1/3", "2/3", 0.5855], ["Ga", "2c", "1/3", "2/3", 0.25], ["C", "2a", 0, 0, 0]]}}, "notes_on_the_results": {"notes": ["Relaxed Cr₂GaC: space group P6_3/mmc, 8 atoms in the primitive cell, 12.52 Å³ per atom, 6.16 g/cm³", "Neighbours: Cr has 3 C at 2.04 Å, 3 Ga at 2.74 Å and 9 Cr (3 at 2.75 and 6 at 3.01 Å). Ga has 6 Cr at 2.74 Å and 6 Ga at 3.01 Å [anticuboctahedron]. C has 6 Cr at 2.04 Å [CCr₆ octahedron, angles 85 to 95°].", "Formation energy: 0.044 eV per atom, from antiferromagnetic bcc Cr (space group Im-3m), α-Ga (space group Cmce) and graphite (space group P6_3/mmc).", "Magnetism: antiferromagnetic, with no net moment. Spins are opposed in all of the Cr–Cr pairs at 2.75 Å and in none at 3.01 Å. The spins form (001) layers 2.1 to 4.2 Å apart, two up and two down. The moments within atomic spheres, whose radii are about 0.4 of each atom's shortest bond and so grow with it, are Cr ±2.18, Ga ±0.16 μB. This order is the lowest that a search in r²SCAN found from 15 collinear starts. In r²SCAN itself, the best order with opposed spins lies 102 meV per Cr below parallel spins.", "r²SCAN had relaxed the crystal to 11.86 Å³ per atom.", "Band gap (B3LYP): none, so it is a metal."]}, "run_times": {"this_calculation": ["r²SCAN single point, 26 runs: from 4 s (8 atoms, 432 k-points, spin-polarised, light settings) to 68 s (8 atoms, 1,156 k-points, spin-polarised) on 4 vCPUs, summing to 7.6 min.", "r²SCAN relaxation, 6 runs (spin-polarised): from 26 s (8 atoms, 507 k-points, 6 steps) to 66 s (16 atoms, 216 k-points, 7 steps) on 4 vCPUs, summing to 3.9 min.", "r²SCAN relaxation, 2 runs (spin-polarised): 10 s (8 atoms, 507 k-points, 5 steps) and 21 s (16 atoms, 180 k-points, 9 steps) on 16 vCPUs (AMD EPYC).", "r²SCAN relaxation, with its SCF unconverged (8 atoms, 507 k-points, spin-polarised): 2.5 min on 4 vCPUs (Intel Xeon 6975P-C).", "r²SCAN relaxation (8 atoms, 507 k-points, spin-polarised, 6 steps): 2.2 min on 16 vCPUs (AMD EPYC).", "B3LYP single point, 6 runs (8 atoms, 162 k-points, spin-polarised): 1.7 to 5.6 min each on 16 vCPUs, summing to 19 min.", "B3LYP single point, with its SCF unconverged, 2 runs (8 atoms, 162 k-points, spin-polarised): 37 to 56 s each on 16 vCPUs.", "B3LYP relaxation, 3 runs (8 atoms, 162 k-points, spin-polarised): from 10 min (7 steps) to 14 min (9 steps) on 16 vCPUs (AMD EPYC), summing to 38 min.", "Together these used 17 vCPU-hours."]}}